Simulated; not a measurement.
{"film": "amorphous In–Ga–Zn oxide (In:Ga:Zn = 3:1:1)", "defect": "one added O", "series": "Added O atoms in amorphous In–Ga–Zn oxide (In:Ga:Zn = 3:1:1), from site to site", "method": "Plane-wave PAW DFT in our DFT code, at the one k-point (¼, ¼, ¼) and at the film's own fixed lattice. r²SCAN found the structures, with the middle of a smooth cutoff at 330 eV in the searches and then at 540 eV. HSE06, DD-PBE0 and HISS are single points at those structures, at 510 eV. DD-PBE0 has 1/ε∞ = 0.26 of exact exchange, by the film's calculated ε∞, and HISS is a double range-separated hybrid. An even number of electrons was relaxed without spin, and then tested for a lower magnetic state in r²SCAN, but in the hybrids only at a peroxide's saddles with a narrow gap. \"HSE06, relaxed\" is no single point, but has each structure converged again in HSE06. At each charge DFT relaxed starting structures about the site. Where a first round of those gave a form of the wanted sort, with an even number of electrons, a learned potential proposed more. The lowest form of that sort was taken, which needn't be the lowest in the cell. Where hops were searched, it then settled, step by step, into any lower minimum that it reaches with its charge kept, either over less than 0.2 eV or, if that minimum is no hop away, by a way no higher than its lowest hop. The film wasn't annealed about it. At −2 the added O is an oxide ion like the rest, and is taken to be the one that is left over when all O are matched to the perfect film's sites by the least movement. At 0 two O are bonded, as a peroxide. The first starts lay within about 3.5 Å of the chosen O, and were followed wherever they relaxed to. The charge −1, which has one hole within 4.2 Å of the added O, was searched from their forms. A single hole counts as trapped if two atoms have at least 0.45 of its spin in r²SCAN, by Hirshfeld's moments. r²SCAN tends to spread a hole, and to distort the film too little about it. It may find none where a hybrid would, and the hybrids' single points may bind one too weakly. That, or a missed form, would make the correlation energy U too low. So a hole was also relaxed in HSE06 directly, with the metals pushed back from one O near the defect, and the spin set there. It began from r²SCAN's lowest minimum, or from the form with no hole, and r²SCAN's starts may include its result. In \"HSE06, relaxed\", levels and comparisons between sites take the lower of the two forms, unless that hole went over 4.2 Å away. Where it's over 0.1 eV the lower, those comparisons leave out the other methods' values that involve this charge, as a film's means always do. They leave out those values in every method where HSE06's hole didn't stay at the defect, and r²SCAN's lies over 0.2 eV above one that spread or went elsewhere. A formation energy has the Fermi level at the same method's conduction edge, counts O from ½O₂ at rest, and has Kumagai and Oba's correction for a charge's images. A level (q/q′) is the Fermi level at which those charges' lowest forms tie. Unless they say otherwise, levels are counted from the same method's conduction edge in the perfect cell, with its atoms at rest, so a positive one is in the band. The valence edge is that cell's highest filled level, and a level under it means that the holes would rather be in the band. Two charges' forms may lie at different places, and what is calculated from both then includes the energy of that move. The edges are from a 2×2×2 mesh through Γ. Electrons that spread over more than a quarter of the atoms are the band's, and give no value. Atoms' charges and spins, lengths and harmonic wavenumbers are r²SCAN's, the last with all but the defect's own atoms held. A free energy adds the ideal gases, those atoms' modes and an O₂'s spin states, less the chosen O's three modes for each O of the film that those atoms include or replace, and no other change in the film's vibrations or edges. To see whether the glass itself had relaxed, each of r²SCAN's forms was undone and relaxed, which can miss a gain. A form one hop away wasn't, and may include one. It's the end of a hop that was recorded, and others may end lower. In, Ga and Zn count as bonded to O, F or N within 2.65, 2.35 and 2.5 Å, and to Cl within 0.35 more. Two anions are bonded within 2.1 Å, or 2.3 with Cl. A metal's count of O leaves out an added O₂. Its bond to O is broken or made if it passes that length by 0.15 Å on both sides. Coordinates are in Å from the middle of the defect's anions, or from the O that has most of a lone hole, as are a form's distances to the chosen site and to other forms. The film's change leaves out any atom that is added or taken out, with its bonds.", "film's_making": "The film is modelled by 8 cubic, periodic and stoichiometric cells of 168 atoms, with no surface and no hydrogen of their own. A learned potential cooled each from a melt, at 10 K/ps from 1,900 to 700 K, at no pressure. r²SCAN relaxed the cells to zero pressure, though a cube keeps a shear stress of about 1 GPa, and aged them: it put a vacancy (neutral, and +2) or a proton at each O, or a hydride beside each metal atom, relaxed, undid that and relaxed again, and kept any form that was over 0.04 eV lower with no O–O or metal–metal bond. A wider search can still find lower ones. A sputtered or ALD film isn't made so, and its structure may differ.", "known_errors": "At 30 sites of ten such defects in three compositions, r²SCAN's search was repeated with up to twice the starts and other random shakes. Of their 55 forms, 51 kept their energy within 0.05 eV. The other four differed by 0.3 to 0.5 eV (20 to 35% of r²SCAN's mean gap), two each way, so a search can miss a lower form. In cells four times as large, relaxed again in r²SCAN at the lower cutoff and with no new search, 55 formation energies moved by 0.13 eV, and 39 levels by 0.12 (root mean squares; both about 9% of that gap). Those of charged added O, of two holes and of two trapped electrons moved by up to 0.5. At the same structures, 16 r²SCAN levels differed in VASP by 0.04 eV, and 47 formation energies by 0.08 (root mean squares; 3 and 6% of that gap). From each method's conduction edge, 27 two-electron levels of added O, and of N, F or Cl in an O's place, lay on average 0.60 eV higher in r²SCAN than in the RPA with G₀W₀'s edge, and 0.42 higher in HSE06 (20 and 14% of G₀W₀'s gap). DD-PBE0's and HISS's differed from the RPA's by 2 and 4% of it (root mean squares).", "lab_check": "No energy or level of this defect in an amorphous film was compared with a measurement, so those and their trends with composition are unchecked. We found no sound measured energy of a peroxide of In, Ga or Zn. In crystals, the enthalpies of making Li₂O₂, SrO₂ and BaO₂ from their metals' oxides and O₂ were compared with measured ones, at 298 K and with r²SCAN's harmonic modes. HSE06's were too high by 0.29 eV for each added O (a root mean square; 49% of their size), which misses our bar of 0.2 eV, DD-PBE0's by 49%, HISS's by 41% and r²SCAN's by 27%. HSE06's changes between metals were off by 17% of the measured changes, within our bar of 50%. HSE06's gap of amorphous InGaZnO₄ is 21% under measured ones, and DD-PBE0's and HISS's are 8 to 9% over.", "cell": {"atoms": "In42 Ga14 Zn14 O98", "side_Å": 13.0, "film's_density_g/cm³": 6.27}, "site": "cell 3, site 118, an O that was chosen at random, apart from its cell's others", "cell's_gap_eV": {"r²SCAN": 1.14, "HSE06": 2.22, "DD-PBE0": 3.01, "HISS": 3.12, "HSE06, relaxed": 2.33}, "calculated_static_permittivity_in_the_correction": 13.9, "charges": [{"charge": "0", "starting_structures": "54", "it_is": "a peroxide ion", "bonds": ["O–O at 1.455 Å"], "its_anions": [{"atom": "O", "its_metals_(and_how_many_O_each_has)": "In at 2.19 Å (6 O), In at 2.24 Å (6 O)", "Bader_charge_e": -0.68}, {"atom": "O", "its_metals_(and_how_many_O_each_has)": "Zn at 2.05 Å (5 O), In at 2.21 Å (6 O), In at 2.22 Å (5 O)", "Bader_charge_e": -0.73}], "from_the_chosen_site_Å": 3.13, "film's_change": {"furthest_move": "O by 0.71 Å", "move_over_0.5_Å": "1 O and 1 Zn", "bonds_broken": "2 In–O and 1 Zn–O", "bonds_made": "1 Zn–O"}, "atoms_within_3.5_Å_xyz": "O -0.36 -0.55 -0.31; O 0.36 0.55 0.31; Zn -0.94 2.09 0.72; In 1.16 -2.18 -0.03; In 0.44 -0.09 2.44; In 2.06 1.19 -0.95; In -0.06 -0.86 -2.47; O 0.52 1.22 -2.38; O -1.49 0.82 2.22; O 2.28 -0.91 -1.40; O 2.02 -1.28 1.68; O -2.42 1.71 -0.55; O -0.43 -2.69 1.29; O 0.87 2.94 0.07; Zn -2.89 0.04 1.03; O -0.28 -2.72 -1.56; Zn -1.64 1.49 -2.25; O -2.99 -1.20 -0.52; O 3.09 1.28 0.91", "its_own_atoms'_wavenumbers_cm⁻¹": [952, 500, 396, 381, 342, 292], "highest_filled_Kohn–Sham_level,_where_it's_over_the_valence_edge_and_lies_at_the_defect,_from_the_conduction_edge_eV": {"r²SCAN": -0.85, "HSE06": -1.94, "DD-PBE0": -2.74, "HISS": -2.92, "HSE06, relaxed": -1.94}, "formation_energy_eV": {"r²SCAN": 0.89, "HSE06": 1.01, "DD-PBE0": 0.99, "HISS": 0.83, "HSE06, relaxed": 1.01}, "to_add_for_a_free_energy_eV": {"against": "0.2 bar of O₂"}}, {"charge": "−1", "starting_structures": "8", "its_anions": [{"atom": "O", "its_metals_(and_how_many_O_each_has)": "Ga at 1.96 Å (5 O), Zn at 2.01 Å (5 O), In at 2.34 Å (6 O), In at 2.36 Å (6 O)", "Bader_charge_e": -1.01, "spin": 0.5}], "atoms_with_at_least_0.1_of_the_hole's_spin": [{"atom": "O", "its_metals_(and_how_many_O_each_has)": "Ga at 1.96 Å (5 O), Zn at 2.01 Å (5 O), In at 2.34 Å (6 O), In at 2.36 Å (6 O)", "Bader_charge_e": -1.01, "spin": 0.5, "is_the_defect's_own_atom": true}, {"atom": "O", "its_metals_(and_how_many_O_each_has)": "Zn at 1.98 Å (4 O), In at 2.17 Å (6 O), In at 2.22 Å (6 O), In at 2.25 Å (6 O)", "Bader_charge_e": -1.17, "spin": 0.22, "from_the_first_Å": 2.27, "is_the_defect's_own_atom": false}, {"atom": "O", "its_metals_(and_how_many_O_each_has)": "Ga at 1.96 Å (5 O), Zn at 2.01 Å (5 O), In at 2.14 Å (5 O), In at 2.14 Å (6 O)", "Bader_charge_e": -1.23, "spin": 0.16, "from_the_first_Å": 2.29, "is_the_defect's_own_atom": false}], "from_the_chosen_site_Å": 6.93, "film's_change": {"furthest_move": "O by 1.13 Å", "move_over_0.5_Å": "3 O, 1 Ga, 2 In and 1 Zn", "bonds_broken": "2 In–O, 1 Ga–O and 1 Zn–O", "bonds_made": "2 In–O, 1 Ga–O and 1 Zn–O"}, "atoms_within_3.5_Å_xyz": "O 0.00 0.00 0.00; Ga 1.23 0.43 1.47; Zn 0.13 1.45 -1.38; O -1.74 -1.46 -0.09; O 1.64 1.60 -0.06; In -1.90 0.14 1.36; In -0.01 -1.83 -1.48; O -0.22 0.14 2.69; O -0.39 -0.11 -2.68; O 1.10 -2.83 -0.05; O 2.59 -0.78 1.48; O -2.13 2.12 0.86", "formation_energy_eV": {"r²SCAN": 0.46, "HSE06": 0.67, "DD-PBE0": 0.33, "HISS": 0.15, "HSE06, relaxed": 0.63}, "of_which_the_images'_correction_in_r²SCAN_eV": 0.09, "the_hole_as_it_relaxed_in_HSE06_directly,_with_that_method's_lengths_and_spins": {"its_anions": [{"atom": "O", "its_metals_(and_how_many_O_each_has)": "Ga at 1.97 Å (5 O), Zn at 2.03 Å (5 O), In at 2.35 Å (6 O), In at 2.38 Å (6 O)", "spin": 0.59}], "atoms_with_at_least_0.1_of_the_hole's_spin": [{"atom": "O", "its_metals_(and_how_many_O_each_has)": "Ga at 1.97 Å (5 O), Zn at 2.03 Å (5 O), In at 2.35 Å (6 O), In at 2.38 Å (6 O)", "spin": 0.59, "is_the_defect's_own_atom": true}, {"atom": "O", "its_metals_(and_how_many_O_each_has)": "Zn at 1.99 Å (4 O), In at 2.15 Å (6 O), In at 2.21 Å (6 O), In at 2.25 Å (6 O)", "spin": 0.18, "from_the_first_Å": 2.26, "is_the_defect's_own_atom": false}, {"atom": "O", "its_metals_(and_how_many_O_each_has)": "Ga at 1.96 Å (5 O), Zn at 2.02 Å (5 O), In at 2.13 Å (6 O), In at 2.14 Å (5 O)", "spin": 0.16, "from_the_first_Å": 2.25, "is_the_defect's_own_atom": false}], "from_the_chosen_site_Å": 6.93, "from_the_other_charges'_forms_Å": {"0": 6.2, "−2": 0.1}, "film's_change": {"furthest_move": "O by 1.12 Å", "move_over_0.5_Å": "3 O, 1 Ga, 2 In and 1 Zn", "bonds_broken": "2 In–O, 1 Ga–O and 1 Zn–O", "bonds_made": "2 In–O, 1 Ga–O and 1 Zn–O"}, "formation_energy_eV": {"HSE06, relaxed": 0.64}}}, {"charge": "−2", "starting_structures": "48", "it_is": "an oxide ion", "its_anions": [{"atom": "O", "its_metals_(and_how_many_O_each_has)": "Ga at 1.87 Å (5 O), Zn at 1.96 Å (5 O), In at 2.20 Å (6 O), In at 2.26 Å (6 O)", "Bader_charge_e": -1.3}], "from_the_chosen_site_Å": 6.89, "film's_change": {"furthest_move": "O by 1.30 Å", "move_over_0.5_Å": "4 O, 2 In, 1 Ga and 1 Zn", "bonds_broken": "4 In–O, 1 Ga–O and 1 Zn–O", "bonds_made": "3 In–O, 1 Ga–O and 1 Zn–O"}, "atoms_within_3.5_Å_xyz": "O 0.00 0.00 0.00; Ga 1.24 0.41 1.34; Zn 0.18 1.44 -1.32; In -1.82 0.03 1.24; In -0.09 -1.80 -1.36; O 1.79 1.67 -0.08; O -1.87 -1.63 -0.10; O -0.19 0.03 2.66; O -0.41 -0.17 -2.69; O 2.61 -0.79 1.41; O -2.12 2.05 0.89; O 1.06 -2.90 -0.02", "its_own_atoms'_wavenumbers_cm⁻¹": [613, 520, 337], "highest_filled_Kohn–Sham_level,_where_it's_over_the_valence_edge_and_lies_at_the_defect,_from_the_conduction_edge_eV": {"r²SCAN": -0.58, "HSE06": -1.6, "DD-PBE0": -2.39, "HISS": -2.52, "HSE06, relaxed": -1.72}, "formation_energy_eV": {"r²SCAN": 0.01, "HSE06": -0.17, "DD-PBE0": -0.88, "HISS": -1.25, "HSE06, relaxed": -0.33}, "of_which_the_images'_correction_in_r²SCAN_eV": 0.39, "to_add_for_a_free_energy_eV": {"against": "0.2 bar of O₂"}}], "between_the_charges'_forms_in_r²SCAN_Å": {"0 and −1": 6.2, "0 and −2": 6.2, "−1 and −2": 0.0}, "levels_from_the_conduction_edge_eV": {"(0/−2)": {"r²SCAN": -0.44, "HSE06": -0.59, "DD-PBE0": -0.93, "HISS": -1.04, "HSE06, relaxed": -0.67}, "(0/−1)": {"r²SCAN": -0.43, "HSE06": -0.33, "DD-PBE0": -0.66, "HISS": -0.67, "HSE06, relaxed": -0.37}, "(−1/−2)": {"r²SCAN": -0.45, "HSE06": -0.84, "DD-PBE0": -1.2, "HISS": -1.4, "HSE06, relaxed": -0.96}}, "those_levels_over_the_valence_edge_eV": {"(0/−2)": {"r²SCAN": 0.7, "HSE06": 1.63, "DD-PBE0": 2.07, "HISS": 2.08, "HSE06, relaxed": 1.66}, "(0/−1)": {"r²SCAN": 0.71, "HSE06": 1.89, "DD-PBE0": 2.35, "HISS": 2.45, "HSE06, relaxed": 1.96}, "(−1/−2)": {"r²SCAN": 0.69, "HSE06": 1.38, "DD-PBE0": 1.8, "HISS": 1.72, "HSE06, relaxed": 1.37}}, "correlation_energy_U,_the_second_electron's_level_less_the_first's_eV": {"r²SCAN": -0.02, "HSE06": -0.51, "DD-PBE0": -0.54, "HISS": -0.73, "HSE06, relaxed": -0.59}, "stablest_of_these_charges_at_the_conduction_edge,_before_any_hop": {"r²SCAN": "−2", "HSE06": "−2", "DD-PBE0": "−2", "HISS": "−2", "HSE06, relaxed": "−2"}, "those_methods_agree_on_it": true, "note_on_the_runs": "A run of rough relaxations has up to four, with the time of all and the steps of the longest.", "run_times": ["rough r²SCAN relaxations of a search, in our DFT code, 40 runs (168 to 169 atoms): 147 to 2,140 s each on 4 vCPUs (AMD EPYC, Intel Xeon).", "relaxations with a learned potential, and not DFT, 2 runs (169 atoms): 7 to 8 s each on one shared H100.", "r²SCAN relaxation and single point, in our DFT code, 7 runs (168 to 169 atoms): 186 to 784 s each on 8 vCPUs (AMD EPYC, Intel Xeon).", "single points in HSE06, DD-PBE0, HISS, with the search for lower states, in our DFT code, 3 runs (169 atoms): 51 to 99 s each on one H100.", "HSE06 relaxation and single point, in our DFT code, 4 runs (169 atoms): 23 to 47 s each on one H100.", "r²SCAN force constants by finite differences, in our DFT code, 3 runs (168 to 169 atoms): 226 to 1,205 s each on 8 vCPUs (AMD EPYC, Intel Xeon).", "the molecule O₂ in each method, in our DFT code (2 atoms): 46 s on one H200.", "rough r²SCAN relaxations of a search, in our DFT code (168 atoms): 112 s on 8 vCPUs (Intel Xeon).", "single points in HSE06, DD-PBE0, HISS, with the search for lower states, in our DFT code (168 atoms): 48 s on one H200.", "HSE06 relaxation and single point, in our DFT code (168 atoms): 31 s on one H200.", "single points in r²SCAN, HSE06, DD-PBE0, HISS, with the search for lower states, in our DFT code (168 atoms): 135 s on one H200.", "single points in HSE06, with the search for lower states, in our DFT code (168 atoms): 39 s on one H200."]}